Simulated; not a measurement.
{"formula": "Ba2OI2", "space_group": "Ibam", "property": "infrared spectrum", "method": {"name": "r²SCAN+rVV10, from the harmonic vibrations at Γ and the Born charges, with the response to a field in r²SCAN", "program": "dft", "known_error": "In our tests of r²SCAN on 200 measured infrared and Raman lines of 41 crystals, half of the frequencies were within 1.6% and nine in ten within 7%, soft ones worst, but no intensity was compared with a measurement."}, "notes": ["By symmetry, the optical modes are 4Ag + 5B1g + 3B2g + 3B3g, seen in Raman spectra alone; 2B1u + 4B2u + 4B3u, seen in infrared spectra alone; and 2Au, seen in neither.", "Only a few kinds of bond are examined in naming a mode's motion, so it may also stretch others.", "The lines are at their harmonic, transverse frequencies. Stability away from Γ wasn't calculated. Intensities are areas, averaged over directions and for a mole of the formula as it's written. A relative one has the largest as 100, and is null where symmetry forbids the line. Brackets give the direction of the field that is absorbed. Only the main shares of the kinetic energy are given.", "The values leave out spin–orbit coupling.", "The remaining notes are on the crystal's structure and ground state.", "The gap in r²SCAN+rVV10 is typically 20 to 30% too narrow, by our tests.", "With spin–orbit coupling a gap in r²SCAN+rVV10 is usually too narrow, so it needn't be nearer the real one than the gap without."], "structure": {"cell": {"a": 7.445, "b": 14.012, "c": 6.794}, "sites": [["Ba", "8j", 0.174, 0.094, 0], ["O", "4a", 0, 0, 0.25], ["I", "8j", 0.1607, 0.3499, 0]], "relaxed_in": "r²SCAN+rVV10", "starting_structure": "a calculated one from the Materials Project"}, "values": {"infrared_active_lines": 10, "strongest_line_cm-1": 282, "its_intensity_km_per_mol": 746, "total_intensity_km_per_mol": 1817, "highest_polar_longitudinal_frequency_cm-1": 383, "lines": [{"frequency_cm-1": 51, "symmetry": "B1g", "relative_intensity": null, "raman_active": true, "kinetic_energy": "Ba 88%"}, {"frequency_cm-1": 53, "symmetry": "B3g", "relative_intensity": null, "raman_active": true, "kinetic_energy": "I 88%"}, {"frequency_cm-1": 54, "symmetry": "B3u (∥ a)", "relative_intensity": 2, "raman_active": false, "kinetic_energy": "I 81%, Ba 17%"}, {"frequency_cm-1": 55, "symmetry": "Ag", "relative_intensity": null, "raman_active": true, "kinetic_energy": "I 60%, Ba 40%"}, {"frequency_cm-1": 57, "symmetry": "B1g", "relative_intensity": null, "raman_active": true, "kinetic_energy": "I 95%"}, {"frequency_cm-1": 63, "symmetry": "B2u (∥ b)", "relative_intensity": 1, "raman_active": false, "kinetic_energy": "I 84%, Ba 15%"}, {"frequency_cm-1": 69, "symmetry": "Ag", "relative_intensity": null, "raman_active": true, "kinetic_energy": "I 80%, Ba 20%"}, {"frequency_cm-1": 72, "symmetry": "B2g", "relative_intensity": null, "raman_active": true, "kinetic_energy": "I 67%, Ba 33%"}, {"frequency_cm-1": 72, "symmetry": "B2u (∥ b)", "relative_intensity": 0, "raman_active": false, "kinetic_energy": "Ba 91%"}, {"frequency_cm-1": 72, "symmetry": "B1u (∥ c)", "relative_intensity": 7, "raman_active": false, "kinetic_energy": "I 53%, Ba 45%"}, {"frequency_cm-1": 74, "symmetry": "B3u (∥ a)", "relative_intensity": 8, "raman_active": false, "kinetic_energy": "I 59%, Ba 41%"}, {"frequency_cm-1": 74, "symmetry": "Au", "relative_intensity": null, "raman_active": false, "kinetic_energy": "I 98%"}, {"frequency_cm-1": 75, "symmetry": "B1g", "relative_intensity": null, "raman_active": true, "kinetic_energy": "I 92%"}, {"frequency_cm-1": 88, "symmetry": "B3g", "relative_intensity": null, "raman_active": true, "kinetic_energy": "Ba 87%"}, {"frequency_cm-1": 88, "symmetry": "Ag", "relative_intensity": null, "raman_active": true, "kinetic_energy": "I 60%, Ba 40%"}, {"frequency_cm-1": 92, "symmetry": "B2u (∥ b)", "relative_intensity": 9, "raman_active": false, "kinetic_energy": "I 61%, Ba 38%"}, {"frequency_cm-1": 92, "symmetry": "B2g", "relative_intensity": null, "raman_active": true, "kinetic_energy": "Ba 66%, I 33%"}, {"frequency_cm-1": 93, "symmetry": "B3u (∥ a)", "relative_intensity": 0, "raman_active": false, "kinetic_energy": "Ba 88%"}, {"frequency_cm-1": 124, "symmetry": "B1g", "relative_intensity": null, "raman_active": true, "kinetic_energy": "Ba 97%"}, {"frequency_cm-1": 133, "symmetry": "Au", "relative_intensity": null, "raman_active": false, "kinetic_energy": "Ba 98%"}, {"frequency_cm-1": 154, "symmetry": "Ag", "relative_intensity": null, "raman_active": true, "kinetic_energy": "Ba 100%"}, {"frequency_cm-1": 245, "symmetry": "B2g", "relative_intensity": null, "raman_active": true, "kinetic_energy": "O 99%", "motion": "stretches Ba–O"}, {"frequency_cm-1": 255, "symmetry": "B3g", "relative_intensity": null, "raman_active": true, "kinetic_energy": "O 99%", "motion": "stretches Ba–O"}, {"frequency_cm-1": 282, "symmetry": "B1u (∥ c)", "relative_intensity": 100, "raman_active": false, "kinetic_energy": "O 96%", "motion": "stretches Ba–O"}, {"frequency_cm-1": 328, "symmetry": "B3u (∥ a)", "relative_intensity": 62, "raman_active": false, "kinetic_energy": "O 95%", "motion": "stretches Ba–O"}, {"frequency_cm-1": 338, "symmetry": "B2u (∥ b)", "relative_intensity": 54, "raman_active": false, "kinetic_energy": "O 95%", "motion": "stretches Ba–O"}, {"frequency_cm-1": 390, "symmetry": "B1g", "relative_intensity": null, "raman_active": true, "kinetic_energy": "O 98%", "motion": "stretches Ba–O"}]}, "ground_state": {"method": "r²SCAN+rVV10", "program": "dft", "energy_above_hull_meV_per_atom": 0, "magnetic_order": "none"}, "notes_on_the_results": {"notes": ["The Born charges, as means over directions and each element's atoms, are 2.67 for Ba, −2.77 for O and −1.28 for I. A line's dipole needn't follow from the mean Born charges, since their principal values run from 2.05 to 3.11 for Ba."]}, "run_times": {"this_property": ["r²SCAN+rVV10 finite-difference Γ-point phonons with their ground state (10 atoms, 32 k-points): 41 s on 16 vCPUs (AMD EPYC).", "r²SCAN DFPT permittivity and Born charges with their ground state (10 atoms, 32 k-points, further k-points of its own for the field's response): 14 s on 16 vCPUs (AMD EPYC).", "Together these used 15 vCPU-minutes."]}}